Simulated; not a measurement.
{"material": "AlN with Ca on 8.33% of the cation sites and Ti on 8.33% of the cation sites, as a (0001) film at -2% biaxial strain", "series": ["AlN with 4 X on cation sites and 4 Ti on cation sites, in a cell of 48 formula units, as a film at -2% strain: the element X changes", "AlN with 4 Ca on cation sites and 4 Ti on cation sites, in a cell of 48 formula units, as a film: the strain changes", "AlN with 4 Ca on cation sites and 4 X on cation sites, in a cell of 48 formula units, as a film at -2% strain: the element X changes", "AlN with n Ca on cation sites and n Ti on cation sites, in a cell of 48 formula units, as a film at -2% strain: the number n changes"], "method": "Plane-wave PAW DFT in our DFT code, with static nuclei, in a neutral periodic cell of 48 formula units, Al40Ca4Ti4N48. Structures were searched with the learned potential PET-MAD, which also proposed the steps, and relaxed on r²SCAN+rVV10's forces at the k-point (¼, ¼, ¼). Values in r²SCAN, PBEsol and LDA are each relaxed again in that functional, on its own lattice, and HSE06's are single points on the r²SCAN+rVV10 structures. Energies, gaps and charges are taken on four k-points that include Γ, after a search for lower electronic states, which also tries spin in the main method, and in the others if the gap is narrow. A gap is between the last filled and the first empty level there, a defect's included. The smooth cutoff is centred at 570 eV, or 510 eV in HSE06. The film is a bulk cell with no surfaces, whose plane is held at this strain from the same composition's stress-free wurtzite phase (positive is tensile). Its height is free. The cations are in one fixed quasi-random arrangement. Coordinations are Hoppe's effective ones, with their weighted bond lengths. The dopants' and vacancies' sites aren't searched again in the reversed state, so it can differ in energy. Uniform reversal is a climbing elastic band on which the columns of atoms along c are held in step. The atoms are otherwise free. A barrier is its top over the starting state. That top wasn't tested for a second unstable direction, so a lower way may lie beside it. The polarisation is half the charge that a reversal moves along c, by Berry phases. Those phases, and the images' and the reversed state's energies, are at (¼, ¼, ¼). The steepest slope is the field along c at which the band's own path would run downhill throughout. Nothing is relaxed in a field, so it only estimates the intrinsic coercive field. Real films switch by nuclei and moving walls, at lower fields. The free path holds no atoms, and its barrier depends on the cell's size. It was searched with PET-MAD, on which its way between the saddles rests. The other methods have only the saddle that is highest in the main one.", "known_errors": ["The checks against measurements give mean differences, for r²SCAN+rVV10 unless another method is named. Our marks were set beforehand. A value's is in brackets, and changes between compositions or stresses have to be within 50% of their size, with 80% going the right way.", "The polarisation, against the remanent one of AlScN, AlBN, AlYN, AlGdN, GaScN and ZnMgO films: 7% off on 15 values (mark 10%); the changes are 37% off; 6 of 6 go the right way. This met our marks.", "The steepest slope of a uniform reversal's energy against its polarisation, in stress-free cells, against alloy films' coercive fields: 4.0 times as large on 9 values (mark 50%). This missed our marks. In clamped AlScN it's 6 times. Films switch by nuclei and moving walls.", "That slope's relative changes, against those of coercive fields: the changes are 39% off; 12 of 14 go the right way. This met our marks.", "Barriers have no measured values. Other dopants weren't checked, nor the effects of vacancies.", "VASP's r²SCAN+rVV10 differs by 1% on 6 barriers (of 228 meV per formula unit on average).", "In undoped crystals, on 24 barriers (of 409 meV per formula unit on average), the differences from the RPA are 3% for r²SCAN+rVV10, 4% for r²SCAN, 8% for PBEsol, 4% for LDA and 2% for HSE06.", "The free path is searched twice, the second time harder, and the lower sound one is kept. ", "Our DFT code warns that the Berry phases' mesh is coarse, but 2×2×4 k-points changed 7 polarisations by 0.2% at most.", "Another quasi-random arrangement of the dopants changed 12 uniform barriers by 4% on average, and 19 meV per formula unit at most."], "starting_state": {"r²SCAN+rVV10": {"a_A": 3.116, "c_A": 5.096, "c_over_a": 1.635, "mean_u": 0.3788, "least_and_most_buckling_of_a_column_A": [0.36, 0.71], "volume_per_cation_site_A3": 21.43, "by_element": {"Al": {"coordination": 3.9, "bond_A": 1.879, "bader_charge_e": 2.5}, "Ca": {"coordination": 4.0, "bond_A": 2.22, "bader_charge_e": 1.42}, "Ti": {"coordination": 4.0, "bond_A": 1.922, "bader_charge_e": 2.04}, "N": {"coordination": 3.7, "bond_A": 1.888, "bader_charge_e": -2.37}}, "mean_stress_in_the_plane_GPa": -8.3}, "gap_eV": {"r²SCAN+rVV10": 1.98, "HSE06": 2.93}}, "uniform_reversal": {"by the layered hexagonal structure": {"motion": "Each buckled layer flattens, and buckles the other way.", "barrier_meV_per_formula_unit": {"r²SCAN+rVV10": 525.8, "r²SCAN": 528.4, "PBEsol": 477.6, "LDA": 486.5, "HSE06": 520.4}, "polarisation_uC_per_cm2": {"r²SCAN+rVV10": 136.8, "r²SCAN": 136.5, "PBEsol": 136.0, "LDA": 138.1}, "steepest_slope_as_a_field_there_and_back_MV_per_cm": {"r²SCAN+rVV10": [41.3, 40.0], "r²SCAN": [41.3, 39.9], "PBEsol": [37.9, 37.1], "LDA": [39.7, 38.7]}, "reversed_state's_energy_meV_per_formula_unit": {"r²SCAN+rVV10": 14.7, "r²SCAN": 14.5, "PBEsol": 12.9, "LDA": 13.4}, "r²SCAN+rVV10": {"anions'_mean_travel_against_the_cations_A": 1.24, "effective_charge_of_an_anion_over_that_travel_e": -2.95, "images": {"charge_switched_uC_per_cm2": [0.0, 5.7, 18.3, 39.7, 68.3, 100.9, 136.7, 171.7, 205.5, 235.6, 256.7, 268.3, 273.6], "energy_meV_per_formula_unit": [0.0, 20.1, 86.4, 203.2, 350.3, 475.1, 525.7, 478.3, 353.4, 204.5, 92.8, 32.4, 14.7], "largest_force_left_eV_per_A": 0.06}}, "top": {"r²SCAN+rVV10": {"a_A": 3.116, "c_A": 4.592, "c_over_a": 1.474, "mean_u": 0.5009, "least_and_most_buckling_of_a_column_A": [-0.03, 0.0], "volume_per_cation_site_A3": 19.31, "by_element": {"Al": {"coordination": 3.2, "bond_A": 1.788, "bader_charge_e": 2.52}, "Ca": {"coordination": 4.2, "bond_A": 2.111, "bader_charge_e": 1.33}, "Ti": {"coordination": 3.8, "bond_A": 1.88, "bader_charge_e": 2.05}, "N": {"coordination": 3.1, "bond_A": 1.802, "bader_charge_e": -2.38}}, "mean_stress_in_the_plane_GPa": -44.4}, "gap_eV": {"r²SCAN+rVV10": 1.41, "HSE06": 2.26}}}}, "lowest_free_path_found": {"search": "PET-MAD relaxed 10 paths, towards 1 reversed state. The one that was kept, by its r²SCAN+rVV10 top, began as the route by the layered hexagonal structure, taken by single columns. It has 20 high summits in PET-MAD, of which r²SCAN+rVV10 refined 1.", "barrier_meV_per_formula_unit": {"r²SCAN+rVV10": 89.2, "r²SCAN": 84.7, "PBEsol": 85.9, "LDA": 89.9, "HSE06": 84.1}, "r²SCAN+rVV10": {"barrier_eV_per_cell": 4.28, "barrier_over_the_lowest_uniform_one": 0.17, "columns_at_the_top": {"under a fifth of the way": 7, "on their way": 1, "over four fifths of the way": 16}}, "top": {"r²SCAN+rVV10": {"a_A": 3.116, "c_A": 5.211, "c_over_a": 1.672, "mean_u": 0.5454, "least_and_most_buckling_of_a_column_A": [-0.77, 0.73], "volume_per_cation_site_A3": 21.91, "by_element": {"Al": {"coordination": 3.9, "bond_A": 1.874, "bader_charge_e": 2.5}, "Ca": {"coordination": 3.9, "bond_A": 2.212, "bader_charge_e": 1.42}, "Ti": {"coordination": 4.0, "bond_A": 1.918, "bader_charge_e": 2.04}, "N": {"coordination": 3.7, "bond_A": 1.883, "bader_charge_e": -2.37}}, "mean_stress_in_the_plane_GPa": -8.5}, "gap_eV": {"r²SCAN+rVV10": 2.07, "HSE06": 3.03}}}, "changes": {"from": "AlN with Ca on 8.33% of the cation sites and Ti on 8.33% of the cation sites, as a (0001) film at 0% biaxial strain", "the barrier to uniform reversal by the layered hexagonal structure, in meV per formula unit": {"r²SCAN+rVV10": 159.0, "r²SCAN": 155.2, "PBEsol": 155.6, "LDA": 162.8, "HSE06": 156.3, "methods_agree_on_the_sign": "yes"}, "the barrier on the lowest free path found, in meV per formula unit": {"r²SCAN+rVV10": 7.1, "r²SCAN": 6.0, "PBEsol": 7.4, "LDA": 8.2, "HSE06": 5.6, "methods_agree_on_the_sign": "yes"}, "the polarisation that reverses by the layered hexagonal structure, in μC/cm²": {"r²SCAN+rVV10": 10.0, "r²SCAN": 9.8, "PBEsol": 10.4, "LDA": 10.8, "methods_agree_on_the_sign": "yes"}}, "r²SCAN+rVV10_structure_at_the_top_by_the_layered_hexagonal_structure": {"cell_A": [[9.349, 0.0, 0.0], [0.0, 10.795, 0.0], [0.0, 0.0, 9.184]], "fractional_positions": {"Al": "0.0044 0.0006 0.9783; 0.1645 0.2463 0.9796; 0.9977 0.1648 0.2168; 0.1645 0.4137 0.2176; 0.9936 0.0002 0.4605; 0.1564 0.2507 0.4586; 0.9950 0.1659 0.7220; 0.1565 0.4045 0.7167; 0.0050 0.4997 0.9674; 0.1655 0.7551 0.9536; 0.0035 0.6685 0.2174; 0.1660 0.9184 0.2280; 0.9937 0.5017 0.4715; 0.1617 0.7474 0.4872; 0.9975 0.6631 0.7226; 0.1586 0.9229 0.7113; 0.3276 0.9995 0.9746; 0.4936 0.2517 0.9727; 0.3315 0.1695 0.2225; 0.4977 0.4144 0.2153; 0.5053 0.2511 0.4658; 0.3252 0.1624 0.7177; 0.3290 0.4963 0.9543; 0.5009 0.7469 0.9523; 0.4991 0.9210 0.2239; 0.5083 0.7485 0.4887; 0.5038 0.9264 0.7162; 0.8362 0.2560 0.9641; 0.6646 0.1677 0.2099; 0.6734 0.0007 0.4660; 0.8305 0.2486 0.4741; 0.6699 0.1629 0.7287; 0.8407 0.4166 0.7218; 0.6688 0.5020 0.9541; 0.8399 0.7450 0.9643; 0.8346 0.9185 0.2096; 0.6734 0.5029 0.4879; 0.8379 0.7543 0.4755; 0.6799 0.6747 0.7191; 0.8389 0.9175 0.7292", "Ca": "0.3342 0.0055 0.4701; 0.5095 0.4060 0.7239; 0.3350 0.6698 0.7217; 0.6638 0.0004 0.9693", "Ti": "0.3315 0.6655 0.2159; 0.3296 0.4910 0.4765; 0.8338 0.4161 0.2182; 0.6691 0.6695 0.2222", "N": "0.9997 0.0017 0.2189; 0.1612 0.2491 0.2132; 0.9951 0.1660 0.4660; 0.1502 0.4145 0.4572; 0.9970 0.0052 0.7204; 0.1595 0.2437 0.7253; 0.9955 0.1673 0.9731; 0.1670 0.4135 0.9772; 0.0033 0.5031 0.2170; 0.1663 0.7516 0.2185; 0.9982 0.6635 0.4665; 0.1449 0.9058 0.4617; 0.0026 0.4982 0.7224; 0.1441 0.7616 0.7234; 0.0053 0.6628 0.9737; 0.1646 0.9170 0.9790; 0.3310 0.0037 0.2166; 0.4989 0.2505 0.2180; 0.3298 0.1987 0.4643; 0.5126 0.4191 0.4606; 0.3285 0.9958 0.7290; 0.4978 0.2190 0.7218; 0.3303 0.1668 0.9767; 0.4977 0.4223 0.9796; 0.3304 0.4936 0.2370; 0.5000 0.7526 0.2225; 0.3353 0.6682 0.4638; 0.5215 0.9061 0.4594; 0.3133 0.4838 0.6935; 0.5268 0.7630 0.7201; 0.3314 0.6611 0.9798; 0.4761 0.9026 0.9812; 0.6690 0.0019 0.2242; 0.8335 0.2487 0.2218; 0.6679 0.1671 0.4624; 0.8327 0.4152 0.4631; 0.6755 0.0001 0.7104; 0.8317 0.2536 0.7181; 0.6676 0.1932 0.9759; 0.8370 0.4217 0.9776; 0.6624 0.4988 0.2184; 0.8397 0.7517 0.2220; 0.6739 0.6654 0.4615; 0.8345 0.9159 0.4650; 0.6934 0.5146 0.7247; 0.8412 0.7530 0.7186; 0.6694 0.6673 0.9802; 0.8551 0.9040 0.9743"}}, "run_times": ["one route's r²SCAN+rVV10 relaxations and elastic bands in our DFT code, with starts and steps from PET-MAD (96 atoms): 696 s on 8 vCPUs (AMD EPYC 9755).", "a search for paths with PET-MAD, and its r²SCAN+rVV10 saddles in our DFT code, 2 runs (96 atoms): 2,518 to 6,158 s each on 16 vCPUs (Intel Xeon 6975P-C).", "r²SCAN+rVV10 single points in our DFT code, with a search for lower electronic states and Bader charges (96 atoms): 556 s on 8 vCPUs (AMD EPYC 9755).", "the phases, bands and saddle relaxed again in r²SCAN, in our DFT code, with steps from PET-MAD (96 atoms): 589 s on 8 vCPUs (AMD EPYC 9755).", "r²SCAN single points in our DFT code, with a search for lower electronic states (96 atoms): 220 s on 8 vCPUs (AMD EPYC 9755).", "the phases, bands and saddle relaxed again in PBEsol, in our DFT code, with steps from PET-MAD (96 atoms): 259 s on 8 vCPUs (AMD EPYC 9755).", "PBEsol single points in our DFT code, with a search for lower electronic states (96 atoms): 43 s on 8 vCPUs (AMD EPYC 9755).", "the phases, bands and saddle relaxed again in LDA, in our DFT code, with steps from PET-MAD (96 atoms): 313 s on 8 vCPUs (AMD EPYC 9755).", "LDA single points in our DFT code, with a search for lower electronic states (96 atoms): 33 s on 8 vCPUs (AMD EPYC 9755).", "HSE06 single points in our DFT code, with a search for lower electronic states (96 atoms): 25 s on one H100.", "r²SCAN+rVV10 single points in our DFT code, with a search for lower electronic states and Berry phases (96 atoms): 532 s on 8 vCPUs (AMD EPYC 9755).", "r²SCAN single points in our DFT code, with a search for lower electronic states and Berry phases (96 atoms): 368 s on 8 vCPUs (AMD EPYC 9755).", "PBEsol single points in our DFT code, with a search for lower electronic states and Berry phases (96 atoms): 105 s on 8 vCPUs (AMD EPYC 9755).", "LDA single points in our DFT code, with a search for lower electronic states and Berry phases (96 atoms): 99 s on 8 vCPUs (AMD EPYC 9755)."]}